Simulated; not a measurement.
{"formula": "Fe2BP3O12", "space_group": "P6_3/m", "property": "surface energy and band edges", "of": {"face": "(1 0 -1 1)", "termination": "O, with FePO2 at 0.53 Å beneath it as cut"}, "method": {"name": "r²SCAN+U (U = 2.5 eV on Fe) on a slab", "program": "dft"}, "notes": ["The cut parts a slightly buckled plane of atoms, and a face that ends in the whole plane can have very different values.", "The cut breaks 7.3 Fe–O (2.11 Å) and 2.4 P–O (1.59 Å) bonds per nm², for the two new faces together.", "With a U, the d or f electrons at a face may have several states, and no other was sought.", "The slab is bare and stoichiometric. A learned potential (PET-OMat) chose its cut and starting positions, from which r²SCAN+U relaxed it.", "The remaining notes are on the crystal's structure and ground state.", "In our tests on oxides, the gap in r²SCAN with a U missed measured ones by 0.5 eV on average, and was about as often too wide as too narrow.", "r²SCAN+U can choose the wrong magnetic order, or give one to a crystal that really has none."], "caution": "Some of these results are doubtful; see the notes after them.", "structure": {"cell": {"a": 8.037, "c": 7.44}, "sites": [["Fe", "4f", "1/3", "2/3", 0.0485], ["B", "2a", 0, 0, 0.25], ["P", "6h", 0.3601, 0.0452, 0.25], ["O", "6h", 0.0577, 0.1903, 0.25], ["O", "6h", 0.1251, 0.5219, 0.25], ["O", "12i", 0.1629, 0.7298, 0.5798]], "relaxed_in": "r²SCAN+U (U = 2.5 eV on Fe)", "starting_structure": "a measured one from the Crystallography Open Database", "slab": {"atoms": 108, "thickness_A": 15.2, "surface_cell": {"a": 8.04, "b": 10.95, "gamma": 68.5}}}, "values": {"surface_energy_J_per_m2": null, "ionisation_energy_eV": null, "electron_affinity_eV": null}, "ground_state": {"method": "r²SCAN+U", "program": "dft", "energy_above_hull_meV_per_atom": 0, "magnetic_order": "antiferromagnetic"}, "notes_on_the_results": {"notes": ["More than 3.5 Å below the face, neighbouring atoms move 0.6 Å against each other as the slab relaxes, so it may no longer be a piece of this crystal. So its figures are unreliable, and none is given as a value."], "on_the_method": {"known_error": "None applies, since it gives no value."}}, "run_times": {"this_property": ["The learned potential PET-OMat, first guess at the structure, which DFT may not use (36 atoms): 16 s on 4 vCPUs (AMD EPYC).", "The learned potential PET-OMat, screening and relaxations of candidate slabs, 6 runs: from 10 s (at most 96 atoms) to 32 min (at most 200 atoms, 10 faces) on 16 vCPUs (AMD EPYC), summing to 51 min.", "r²SCAN+U relaxation in a fixed cell, 7 runs (4 k-points, spin-polarised, cell with vacuum): from 35 s (72 atoms, 8 steps) to 6.9 min (108 atoms, 16 steps) on 16 vCPUs, summing to 24 min.", "r²SCAN+U single point, 13 runs (spin-polarised): from 10 s (36 atoms, 36 k-points) to 4.3 min (216 atoms, 6 k-points, cell with vacuum) on 16 vCPUs (AMD EPYC), summing to 15 min.", "r²SCAN+U single point with band energies, 4 runs (spin-polarised): from 13 s (36 atoms, 3×3×3 k-mesh, bands at 1 k-point) to 9.2 min (216 atoms, 6 k-points, bands at 17 k-points, cell with vacuum) on 16 vCPUs (AMD EPYC), summing to 13 min.", "HSE06 single point with band energies (36 atoms, 3×3×3 k-mesh, bands at 2 k-points, spin-polarised): 1.7 min on 16 vCPUs (AMD EPYC).", "HSE06 single point, 3 runs (spin-polarised, cell with vacuum): from 3.0 min (72 atoms, 4 k-points) to 6.2 min (144 atoms, 2 k-points) on 16 vCPUs (AMD EPYC), summing to 14 min.", "Together these used 32 vCPU-hours.", "These runs were for 4 cuts of its faces together."]}}